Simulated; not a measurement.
{"title": "Next cycle's ligand exchange, on α-cristobalite SiO₂(101) with 4.9 single silanols per nm²: first MgCp₂ binds at O–H and loses Cp as CpH; then H₂O replaces the grafted group's Cp with OH, releasing CpH; and in this step TiCl₄ binds at the grafted group's O–H and loses Cl as HCl", "sort": "next cycle's ligand exchange", "process": "Steps of this sort occur in a precursor's half-cycle of atomic layer deposition. These molecules and this surface are one of many combinations that were calculated for comparison, and need not be a working process.", "equation": "Mg–O–H* + TiCl₄ → Mg–O–TiCl₃* + HCl", "notation": "A star marks what is bound to the surface. The atoms before a grafted atom count the surface's hydrogens that its ligands have taken, and it may be bonded to more. Cp is cyclopentadienyl.", "surface": "α-cristobalite SiO₂(101) with 4.9 single silanols per nm², carrying the product of O–H* + MgCp₂ → O–Mg(C₅H₅)* + CpH, and then of O–Mg(C₅H₅)* + H₂O → O–Mg(OH)* + CpH. As first prepared, its Mg atom was bonded to two O and one OH of the face's own", "molecules": ["MgCp₂, bis(cyclopentadienyl)magnesium", "H₂O, water", "TiCl₄, titanium tetrachloride", "HCl, hydrogen chloride"], "series": [{"series": "on α-cristobalite SiO₂(101) with 4.9 single silanols per nm²: first MgCp₂ binds at O–H and loses Cp as CpH; then H₂O replaces the grafted group's Cp with OH, releasing CpH; and in this step MCl₄ binds at the grafted group's O–H and loses Cl as HCl", "what_changes": "the central atom M", "here": "Ti"}, {"series": "on α-cristobalite SiO₂(101) with 4.9 single silanols per nm²: first MgCp₂ binds at O–H and loses Cp as CpH; then H₂O replaces the grafted group's Cp with OH, releasing CpH; and in this step TiL₄ binds at the grafted group's O–H and loses L as HL", "what_changes": "the ligand L", "here": "Cl"}, {"series": "on α-cristobalite SiO₂(101) with 4.9 single silanols per nm², at a grafted M–OH: TiCl₄ binds at O–H and loses Cl as HCl", "what_changes": "the hydroxide or amide that is grafted beneath", "here": "Mg(OH)"}], "method": {"slab": "The slab was cut from the bulk crystal, with two sheets of tetrahedra. Its lowest layers are held at the bulk's places, and their cut bonds are capped with H. Its top was annealed with the learned potential PET-MAD-S 1.6, and r²SCAN+rVV10 then chose among several forms. The cell has r²SCAN+rVV10's own lattice constants. For this record DFT relaxed all but the 40 held atoms of the slab's 114 (MgSi₃₂H₁₆O₆₅), in a periodic cell of 12.86 by 12.86 Å at 99° (1.63 nm²) that is 25 Å high. Any DFT that went into making the slab beforehand, as for its lattice constants, was done in our DFT code, another plane-wave PAW code.", "dft": "Plane-wave PAW DFT in VASP 6.6.1, with a cutoff of 500 eV, the Γ point alone, Gaussian smearing of 0.01 eV and a dipole correction. Each gas is one molecule in a box, at the same cutoff. The PAW datasets are VASP's Cl_h, H_GW, Mg, O_GW_new, Si and Ti_sv_GW, whose projectors are applied in real space on slabs. Structures were converged on r²SCAN+rVV10's own forces, to 0.03 eV/Å unless a doubt says otherwise, by our optimiser, in which a learned potential only chooses the next point. Each energy is then a single point from a fresh start, with its total moment held at a whole number. Where a closed shell on a slab had orbitals that polarise easily, or a narrow gap, a start with opposed moments was tried too, and a triplet if that won, if the gap was narrow or, in r²SCAN+rVV10, if one atom had filled and empty levels close together. A molecule with a small gap was tried at other total moments. Other methods began from r²SCAN+rVV10's moments, and on a slab kept an open shell's total. The lowest state is given, and that search can miss a lower one. The values in HSE06-D3(BJ), rev-vdW-DF2 and RPBE are such single points on r²SCAN+rVV10's structures, and not those methods' own minima or saddles. RPBE has no dispersion term, so can put a state that dispersion binds, as it does a large adsorbed molecule, far too high. Short launches in RPBE start each run, seed its spins, and print the charges of r²SCAN+rVV10's orbitals, which they then hold still. Their energies and forces, of which VASP can warn, aren't used.", "search": "Paths were searched with the potential PET-MAD (PET-MAD-S 1.6, learned from r²SCAN without spin), with D3(BJ) added. From 2 choices of reacting atoms it relaxed 256 poses with the bonds half made, tried to climb from 40 of them to saddles, and drove the bonds from 20 other starts, and found 50 paths, repeats included. A second learned potential made 159 further searches for saddles and relaxed 200 poses of the adsorbed gas. The path that is given began as the second potential's proposal. 8 of the lowest paths were then tried in DFT. The record gives one that runs downhill from the gas if there is one, and otherwise the lowest, preferring those without side reactions. Each saddle has a negative curvature in DFT, and was followed down on both sides. A lower path, or another reaction altogether, may exist. Any barrier between the gas and the path's start wasn't searched for in DFT.", "zero_point_terms": "They are harmonic, from the vibrations of 10 atoms at and around the reacting bonds, with all the others held. Each is for r²SCAN+rVV10's own states, and needn't suit a method whose value is between others. DFT's are from central differences of 0.03 Å, which soften the turning of an X–H, so that a free H₂'s or HF's reads up to about 200i cm⁻¹. "}, "known_errors": ["This sort of step missed our check against measurements. Against 4 measured apparent activation energies, of silanes with silica's OH and of water with Al–CH₃, with zero-point terms added, r²SCAN+rVV10 was off by 0.27 eV on average (31% of their mean size), and too low in 2. On the same structures the error was 0.26 eV (30%) in HSE06-D3(BJ), 0.28 eV (33%) in rev-vdW-DF2, 0.48 eV (56%) in RPBE. Of 5 differences over 0.3 eV between those cases, r²SCAN+rVV10 had the right sign in 3, and was off by 0.45 eV (55%) on average. One reference was measured in supercritical CO₂, and one is our slope through two measured rates. No barrier of a metal precursor, or on a nitride, was checked. As a rough test of energies, one molecule's ligand exchanges in r²SCAN+rVV10 released this share of a whole cycle's measured heat, which includes the film's condensation: 72% for Al₂O₃. These checks, and any counts of repeated searches, are from calculations in our DFT code, another code. On our DFT code's structures for 81 cases, VASP's barriers and energies differed from that code's by a mean 0.016 eV in r²SCAN+rVV10 (1.4% of their mean size), by 0.009 eV or less in HSE06-D3(BJ) and RPBE (under 1%), and by 0.031 eV in rev-vdW-DF2 (3%). In the 38 quickest of 64 cases that were repeated whole, r²SCAN+rVV10's values differed by a median 0.013 eV (1%). But three of those searches ended with another path or site, and had values up to fourfold, or 1.5 eV, apart.", "In 97 random steps of this kind, searched with one potential, a second search with twice the tries found a path more than 0.1 eV lower, or one with no barrier, in 16, where barriers averaged 0.9 eV. Three slower ones hadn't ended, and neither search can find a mechanism that wasn't among its routes.", "In our DFT code, a finer k-mesh moved barriers and reaction energies by under 0.01 eV on average (under 1%), and by 0.17 eV at most.", "Energies are electronic ones, extrapolated to no smearing, with no zero-point, thermal or entropy terms and no spin–orbit coupling. They hold for this slab and coverage, and the slab's size wasn't varied for this case."], "doubts": ["Some of these results are doubtful; see the notes after them."], "reacting_bonds": {"site_and_mechanism": "at an OH bonded to one Mg, with that group's own hydrogen", "bonds_to_form": ["H114–Cl116", "Ti115–O113"], "bonds_to_break": ["O113–H114"], "bonds_free_to_break_or_stay": ["Ti115–Cl116"]}, "outcome": "One saddle was found on the path. The path's largest rise is from the adsorbed complex to the products apart.", "values": [{"quantity": "barrier", "definition": "The energy of the saddle less that of the adsorbed complex. The path itself starts 0.29 eV above the latter, and no barrier between those two was calculated.", "eV": {"r²SCAN+rVV10": 0.79, "HSE06-D3(BJ)": 0.78, "rev-vdW-DF2": 0.66, "RPBE": 0.47}, "agreement": "The slab's 3 methods with dispersion span 0.13 eV, or 16% of r²SCAN+rVV10's value.", "zero_point_term_to_add_eV": {"r²SCAN+rVV10": -0.09}}, {"quantity": "saddle's energy from the gas"}, {"quantity": "reverse barrier", "definition": "The energy of the saddle less that of the path's end.", "eV": {"r²SCAN+rVV10": 0.27, "HSE06-D3(BJ)": 0.35, "rev-vdW-DF2": 0.28, "RPBE": 0.41}, "agreement": "The slab's 3 methods with dispersion span 0.08 eV, or 30% of r²SCAN+rVV10's value.", "zero_point_term_to_add_eV": {"r²SCAN+rVV10": 0.01}}, {"quantity": "largest rise", "definition": "Each method's own largest rise from one state to a later one, between the reactants and the products, among the states that it calculated. In r²SCAN+rVV10 it's from the adsorbed complex to the products apart.", "eV": {"r²SCAN+rVV10": 0.92, "HSE06-D3(BJ)": 0.83, "rev-vdW-DF2": 0.75, "RPBE": 0.47}, "agreement": "The slab's 3 methods with dispersion span 0.17 eV, or 18% of r²SCAN+rVV10's value.", "zero_point_term_to_add_eV": {"r²SCAN+rVV10": -0.14}}, {"quantity": "adsorption energy"}, {"quantity": "reaction energy"}, {"quantity": "reaction energy to the lowest product found"}, {"quantity": "reaction energy before anything leaves"}, {"quantity": "desorption energy of what leaves", "definition": "The energy of the products apart less that of the path's end. It includes the surface's relaxation afterwards, and no barrier to it was searched for.", "eV": {"r²SCAN+rVV10": 0.4, "HSE06-D3(BJ)": 0.41, "rev-vdW-DF2": 0.38, "RPBE": 0.12}, "agreement": "The slab's 3 methods with dispersion agree on the sign, and span 0.03 eV, or 7% of r²SCAN+rVV10's value. RPBE, without dispersion, has the same sign as r²SCAN+rVV10.", "zero_point_term_to_add_eV": {"r²SCAN+rVV10": -0.04}}], "rate_constants": {"about": "log₁₀ of rates in s⁻¹ over one saddle at one site, by harmonic transition-state theory. Each takes its method's energies, and r²SCAN+rVV10's quantum vibrations of the atoms that the zero-point terms cover, with those under 50 cm⁻¹ raised to that. The spread is that of the methods with dispersion. It isn't the whole error, since tunnelling, other paths, anharmonic motion and the other atoms' entropy are left out. None is given where a barrier is too low for the theory, or from a molecule that the method binds by under 3kT. They haven't been checked against measurements, and aren't rates of growth or etching.", "tables": [{"of": "From the gas over the saddle. It's for a free site and an ideal gas at 1 Torr, and holds while adsorbed molecules mostly desorb again. None is given where they would mostly fill the site. The products lie above this saddle, so the whole step can be far slower.", "rates": [{"celsius": 400, "log10_per_second": {"r²SCAN+rVV10": null, "HSE06-D3(BJ)": null, "rev-vdW-DF2": 4.2, "RPBE": -0.5}}]}, {"of": "From the adsorbed complex over the saddle. The molecule can desorb instead, so this doesn't rank gases by how readily they react. The products lie above this saddle, so the whole step can be far slower.", "rates": [{"celsius": 100, "log10_per_second": {"r²SCAN+rVV10": 3.1, "HSE06-D3(BJ)": 3.3, "rev-vdW-DF2": 4.9, "RPBE": 7.5}, "spread_in_decades": 1.8}, {"celsius": 200, "log10_per_second": {"r²SCAN+rVV10": 5.1, "HSE06-D3(BJ)": 5.2, "rev-vdW-DF2": 6.5, "RPBE": 8.5}, "spread_in_decades": 1.4}, {"celsius": 300, "log10_per_second": {"r²SCAN+rVV10": 6.4, "HSE06-D3(BJ)": 6.5, "rev-vdW-DF2": 7.6, "RPBE": 9.2}, "spread_in_decades": 1.2}, {"celsius": 400, "log10_per_second": {"r²SCAN+rVV10": 7.3, "HSE06-D3(BJ)": 7.4, "rev-vdW-DF2": 8.3, "RPBE": 9.7}, "spread_in_decades": 1.0}]}, {"of": "Backwards from the path's end over the saddle. The molecule can desorb instead, so this doesn't rank gases by how readily they react.", "rates": [{"celsius": 100, "log10_per_second": {"r²SCAN+rVV10": 7.8, "HSE06-D3(BJ)": 6.6, "rev-vdW-DF2": 7.5, "RPBE": null}, "spread_in_decades": 1.2}, {"celsius": 200, "log10_per_second": {"r²SCAN+rVV10": 8.5, "HSE06-D3(BJ)": 7.6, "rev-vdW-DF2": 8.3, "RPBE": null}, "spread_in_decades": 0.9}, {"celsius": 300, "log10_per_second": {"r²SCAN+rVV10": 8.9, "HSE06-D3(BJ)": 8.2, "rev-vdW-DF2": 8.8, "RPBE": null}, "spread_in_decades": 0.7}, {"celsius": 400, "log10_per_second": {"r²SCAN+rVV10": 9.3, "HSE06-D3(BJ)": 8.6, "rev-vdW-DF2": 9.1, "RPBE": null}, "spread_in_decades": 0.7}]}]}, "notes": ["Where two minima follow each other on the path, the saddle between them wasn't located. They can differ in conformation or in bonding.", "In the search for the lowest product the protons around the graft could move. So its bridging O usually keeps an H, with a neighbouring group having lost one instead, and the graft can gain a further bond to the surface. The equation shows neither.", "HSE06-D3(BJ)'s exact exchange is on VASP's coarser grid (PRECFOCK = Fast). "], "states": {"about": "All of these are r²SCAN+rVV10's, unless a key names another method. An atom's number is its place in the cell, and a bonded neighbour is any atom within about 1.3 times the sum of the covalent radii, which at a saddle can be a mere contact. Energies count from the surface before the step, with any arriving gas far away. An imaginary wavenumber is from DFT's curvature along a direction that the optimiser's model gave, so its size is roughly a lower limit. Stiff vibrations are the harmonic ones above 1300 cm⁻¹, of the atoms around the reacting bonds alone. A slab's gap and edges are those of the whole thin slab at its k-points, surface states and underside included, so they aren't the material's own. Where a molecule has no bound empty level, its LUMO is a state of its box. The dipole is the whole cell's, and is positive where its positive end is on top. Bader's charges are from VASP's smooth valence density, in basins that critic2 found, and in tests lay up to 0.23 e from those of our DFT code (about 6% of Si's, and 10% of H's). ", "in_order": [{"state": "the surface before the step", "is": "a minimum", "lengths_Å": {"O113–H114": 0.99}, "stiff_vibrations_per_cm": [1619, 3267, 3833], "bonded_neighbours_Å": {"O113": "H109 0.96, H114 0.99, Mg112 1.99", "H114": "O113 0.99"}, "bader_charges_e": {"O113": -1.37, "H114": 0.71}, "gap_eV": {"r²SCAN+rVV10": 5.73, "HSE06-D3(BJ)": 6.61}, "band_edges_from_the_vacuum_eV": {"r²SCAN+rVV10": {"highest_filled": -7.02, "lowest_empty": -1.29}, "HSE06-D3(BJ)": {"highest_filled": -7.9, "lowest_empty": -1.28}}, "dipole_e_Å": 0.35}, {"state": "the arriving gas", "is": "a molecule of TiCl₄", "lengths_Å": {"Ti115–Cl116": 2.17}, "bonded_neighbours_Å": {"Cl116": "Ti115 2.17"}, "bader_charges_e": {"Ti115": 2.01, "Cl116": -0.5}, "homo_lumo_gap_eV": {"r²SCAN+rVV10": 4.08, "HSE06-D3(BJ)": 5.12}}, {"state": "the adsorbed complex", "is": "a minimum off the path, the lowest that was found with the gas whole, which may lie at another site", "energy_eV": -1.4, "lengths_Å": {"Ti115–Cl116": 2.29, "Ti115–O113": 1.89, "Cl118–Mg112": 2.41}, "stiff_vibrations_per_cm": [3593, 3720], "bonded_neighbours_Å": {"O113": "H114 0.97, Ti115 1.89, Mg112 2.09", "Cl116": "Ti115 2.29", "Cl118": "Mg112 2.41, Ti115 2.42"}, "bader_charges_e": {"Mg112": 1.7, "O113": -1.27, "Ti115": 2.11, "Cl116": -0.6, "Cl118": -0.68, "sum over the atoms from the gas": -0.21}, "gap_eV": {"r²SCAN+rVV10": 2.68, "HSE06-D3(BJ)": 4.02}, "dipole_e_Å": -0.35}, {"state": "the path's start", "is": "a minimum", "energy_eV": -1.11, "lengths_Å": {"H114–Cl116": 2.54, "Ti115–O113": 1.93, "O113–H114": 0.97, "Ti115–Cl116": 2.35}, "other_bonds_since_the_reactants": "O104–Mg112 and O105–H109 formed, and H109–O113 parted"}, {"state": "the saddle", "is": "a saddle", "energy_eV": -0.61, "lengths_Å": {"H114–Cl116": 1.7, "Ti115–O113": 1.8, "O113–H114": 1.1, "Ti115–Cl116": 3.23}, "angles_deg": {"O113–H114–Cl116": 160, "Ti115–Cl116–H114": 41, "H114–O113–Ti115": 97, "Cl116–Ti115–O113": 59}, "stiff_vibrations_per_cm": [1673, 3486], "bonded_neighbours_Å": {"O113": "H114 1.10, Ti115 1.80, Mg112 2.01", "H114": "O113 1.10", "Cl116": "none"}, "bader_charges_e": {"O113": -1.22, "H114": 0.58, "Ti115": 2.08, "Cl116": -0.67}, "gap_eV": {"r²SCAN+rVV10": 2.68, "HSE06-D3(BJ)": 3.73}, "dipole_e_Å": -0.4, "other_bonds_since_the_reactants": "O104–Mg112 and O105–H109 formed, and H109–O113 parted"}, {"state": "intermediate 1", "is": "a minimum", "energy_eV": -0.86, "lengths_Å": {"H114–Cl116": 1.31, "Ti115–O113": 1.7, "O113–H114": 1.84, "Ti115–Cl116": 4.07}, "other_bonds_since_the_reactants": "O104–Mg112 and O105–H109 formed, and H109–O113 parted"}, {"state": "the path's end", "is": "a minimum", "energy_eV": -0.87, "lengths_Å": {"H114–Cl116": 1.3, "Ti115–O113": 1.67, "O113–H114": 3.22, "Ti115–Cl116": 4.12}, "stiff_vibrations_per_cm": [2671, 3515], "bonded_neighbours_Å": {"O113": "Ti115 1.67, Mg112 1.94", "H114": "Cl116 1.30", "Cl116": "H114 1.30"}, "bader_charges_e": {"O113": -1.07, "H114": 0.34, "Ti115": 2.05, "Cl116": -0.34}, "gap_eV": {"r²SCAN+rVV10": 3.73, "HSE06-D3(BJ)": 5.1}, "dipole_e_Å": -0.25, "other_bonds_since_the_reactants": "O104–Mg112 and O105–H109 formed, and H109–O113 parted"}, {"state": "the surface after the step", "is": "a minimum", "lengths_Å": {"Ti115–O113": 1.68}, "stiff_vibrations_per_cm": [3400], "bonded_neighbours_Å": {"O113": "Ti115 1.68, Mg112 1.93"}, "bader_charges_e": {"O113": -1.1, "Ti115": 2.05}, "gap_eV": {"r²SCAN+rVV10": 4.03, "HSE06-D3(BJ)": 5.47}, "band_edges_from_the_vacuum_eV": {"r²SCAN+rVV10": {"highest_filled": -7.78, "lowest_empty": -3.76}, "HSE06-D3(BJ)": {"highest_filled": -8.7, "lowest_empty": -3.23}}, "dipole_e_Å": -0.46, "other_bonds_since_the_reactants": "O104–Mg112 and O105–H109 formed, and H109–O113 parted"}, {"state": "the leaving gas", "is": "a molecule of HCl", "lengths_Å": {"H114–Cl116": 1.28}, "stiff_vibrations_per_cm": [2970], "bonded_neighbours_Å": {"H114": "Cl116 1.28", "Cl116": "H114 1.28"}, "bader_charges_e": {"H114": 0.28, "Cl116": -0.28}, "homo_lumo_gap_eV": {"r²SCAN+rVV10": 7.8, "HSE06-D3(BJ)": 8.31}}]}, "structures": {"about": "Positions in Å of the reacting groups and the atoms that hold them, with the vacuum along +z. The slab is periodic in its plane, so two bonded atoms may be printed a cell apart. The minima and saddles are r²SCAN+rVV10's."}, "notes_on_the_results": {"doubts": ["The search met a form of the surface 0.41 eV below the one that it began from, and energies count from the lower. A state that doesn't share that form may be too high by about as much.", "By the adsorbed complex, H109–O113 parted too. The equation doesn't show that, and the energies include it."]}, "run_times": ["search for the lowest product with the learned potential PET-MAD and D3(BJ), 3 runs (119 to 133 atoms): 727 to 857 s each on 16 vCPUs (AMD EPYC).", "first guesses at the step's saddles with the learned potential PET-MAD and D3(BJ), 3 runs (119 to 133 atoms): 562 to 649 s each on 16 vCPUs (AMD EPYC, Intel Xeon).", "relaxations with a learned potential, and not DFT, 4 runs (114 to 122 atoms): 38 to 51 s each on one shared H100.", "checks of the proposed structures with the learned potential PET-MAD and D3(BJ), 4 runs (119 to 133 atoms): 43 to 353 s each on 8 vCPUs (AMD EPYC, Intel Xeon).", "r²SCAN+rVV10 relaxation in VASP, with the learned potential PET-MAD choosing the steps (112 atoms): 765 s on 16 vCPUs (AMD EPYC).", "r²SCAN+rVV10 single point in VASP, after a rough start in RPBE, 27 runs (112 to 122 atoms): 220 to 1,191 s each on 32 vCPUs (AMD EPYC, Intel Xeon).", "r²SCAN+rVV10 relaxation of a molecule in VASP, with the learned potential PET-MAD choosing the steps, 5 runs (2 to 21 atoms): 79 to 1,974 s each on 8 vCPUs (AMD EPYC, Intel Xeon).", "r²SCAN+rVV10 single point of a molecule in VASP, after a rough start in RPBE, 4 runs (2 to 21 atoms): 86 to 213 s each on 8 vCPUs (AMD EPYC, Intel Xeon).", "r²SCAN+rVV10 relaxation in VASP, with the learned potential PET-MAD choosing the steps, 22 runs (114 to 122 atoms): 321 to 6,044 s each on 32 vCPUs (AMD EPYC, Intel Xeon).", "search for the step's paths with the learned potential PET-MAD and D3(BJ) (119 atoms): 5,128 s on 16 vCPUs (AMD EPYC).", "searches for saddles and their ends with a learned potential, and not DFT, 3 runs (119 atoms): 22 to 65 s each on one shared H100.", "turning groups about their bonds, with no energies: 3 s on 4 vCPUs (AMD EPYC).", "r²SCAN+rVV10 search for saddles and their ends in VASP, with the learned potential PET-MAD choosing the steps (119 atoms): 12,341 s on 32 vCPUs (Intel Xeon).", "relaxations with the learned potential PET-MAD and D3(BJ), 2 runs (117 atoms): 116 to 168 s each on 16 vCPUs (AMD EPYC, Intel Xeon).", "rev-vdW-DF2 single point in VASP, after a rough start in RPBE, 6 runs (114 to 119 atoms): 149 to 776 s each on 16 vCPUs (AMD EPYC, Intel Xeon).", "RPBE single point in VASP, after a rough start in RPBE, 6 runs (114 to 119 atoms): 197 to 851 s each on 16 vCPUs (AMD EPYC, Intel Xeon).", "HSE06-D3(BJ) single point in VASP, after a rough start in RPBE, 6 runs (114 to 119 atoms): 366 to 9,073 s each on 32 vCPUs (AMD EPYC, Intel Xeon).", "rev-vdW-DF2 single point of a molecule in VASP, after a rough start in RPBE, 2 runs (2 to 5 atoms): 36 to 841 s each on 8 vCPUs (AMD EPYC, Intel Xeon).", "RPBE single point of a molecule in VASP, after a rough start in RPBE, 2 runs (2 to 5 atoms): 17 to 155 s each on 8 vCPUs (AMD EPYC, Intel Xeon).", "HSE06-D3(BJ) single point of a molecule in VASP, after a rough start in RPBE, 2 runs (2 to 5 atoms): 23 to 67 s each on 8 vCPUs (AMD EPYC, Intel Xeon).", "r²SCAN+rVV10 force constants by finite differences in VASP, 5 runs (114 to 119 atoms): 1,883 to 7,350 s each on 32 vCPUs (AMD EPYC, Intel Xeon).", "r²SCAN+rVV10 force constants by finite differences in VASP, 2 runs (2 to 5 atoms): 272 to 1,065 s each on 8 vCPUs (Intel Xeon)."]}